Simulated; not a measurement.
{"formula": "BaZnO2", "space_group": "Cmcm", "property": "elastic stiffness", "method": {"name": "r²SCAN, from the stresses under strains of about 1% with the atoms relaxed, at 0 K", "program": "dft", "known_error": "In our tests of r²SCAN on semiconductors and insulators without moments, the bulk modulus was typically 6% from the measured one (167 crystals), and the shear modulus 4%, mostly too high (57)."}, "notes": ["The constants are the independent ones, in Voigt's notation, with x along a and y in the plane of a and b.", "The first three moduli are a polycrystal's, as Hill's means of Reuss's and Voigt's bounds, and they give the sound speeds and the Debye temperature. The hydrostatic bulk modulus is a single crystal's, in the limit of zero pressure. The minimum conductivity is Cahill's estimate of what vibrations alone would carry in the same solid fully disordered, at high temperature, and isn't the crystal's.", "An elastically stable crystal can still have unstable vibrations.", "The remaining notes are on the crystal's structure and ground state.", "The gap in r²SCAN is typically 20 to 30% too narrow, by our tests."], "caution": "The crystal's structure or ground state is in some doubt; see the notes after the results.", "structure": {"cell": {"a": 3.478, "b": 11.986, "c": 5.945}, "sites": [["Ba", "4c", 0, 0.3728, 0.25], ["Zn", "4c", 0, 0.1073, 0.25], ["O", "4a", 0, 0, 0], ["O", "4c", 0, 0.691, 0.25]], "relaxed_in": "r²SCAN", "starting_structure": "a calculated one from the Alexandria database"}, "values": {"bulk_modulus_GPa": 101, "shear_modulus_GPa": 48.8, "young_modulus_GPa": 126, "poisson_ratio": 0.29, "elastically_stable": true, "elastic_constants_GPa": {"C11": 194, "C12": 73.9, "C13": 47.8, "C22": 184, "C23": 63.1, "C33": 165, "C44": 36.1, "C55": 44.1, "C66": 49.5}, "density_g_per_cm3": 6.29, "hydrostatic_bulk_modulus_GPa": 100, "bulk_modulus_bounds_GPa": [100, 101], "shear_modulus_bounds_GPa": [47.8, 49.8], "universal_anisotropy_index": 0.23, "bulk_over_shear_modulus": 2.07, "young_moduli_along_x_y_z_GPa": [160, 143, 140], "linear_compressibilities_along_x_y_z_per_TPa": [3.09, 2.78, 4.1], "longitudinal_sound_speed_km_per_s": 5.13, "transverse_sound_speed_km_per_s": 2.78, "mean_sound_speed_km_per_s": 3.11, "debye_temperature_K": 371, "minimum_lattice_thermal_conductivity_W_per_m_K": 0.96}, "ground_state": {"method": "r²SCAN", "program": "dft", "energy_above_hull_meV_per_atom": 6, "magnetic_order": "none"}, "notes_on_the_results": {"notes": ["The remaining notes are on the crystal's structure and ground state.", "The crystal lies 6 meV per atom above another structure of this formula, a measured one (COD 1540010) in space group P3_121."]}, "run_times": {"this_property": ["r²SCAN relaxation in a fixed cell for the elastic constants, 6 runs (8 atoms, 160 k-points): from 5 s (4 steps) to 10 s (5 steps) on 16 vCPUs (AMD EPYC), summing to 45 s.", "r²SCAN relaxation in a fixed cell for the elastic constants (8 atoms, 160 k-points, 1 step): 8 s on 4 vCPUs (AMD EPYC).", "Together these used 13 vCPU-minutes."]}}